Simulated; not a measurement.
{"formula": "Fe3Co", "space_group": "Immm", "property": "magnetic moments under pressure", "method": {"name": "r²SCAN, from cells of slightly less and more volume with the shape and atoms relaxed, at 0 K", "program": "dft", "known_error": "In our tests of r²SCAN on three strongly magnetic metals, the net moment's fall with pressure was within 12% of the measured one in two of them, but three times too small in YFe₂, and in 29 crystals whose d ln m/d ln V was 1 or more, another meta-GGA found no magnetic order in half, and typically differed by a factor of two in the rest."}, "notes": ["The remaining notes are on the crystal's structure and ground state.", "r²SCAN puts the magnetic metals Cr, Fe and Co too low in energy beside many of their compounds, so one that has been made can seem unstable, most of all where that element is among its competing phases.", "r²SCAN can give a metal moments that are too large, or that the real one lacks, and can choose the wrong order."], "values": {"log_moment_slope_with_log_volume": 0.47, "hydrostatic_bulk_modulus_GPa": 190}, "structure": {"cell": {"a": 2.829, "b": 4.013, "c": 8.107}, "sites": [["Fe", "2a", 0, 0, 0], ["Fe", "4j", 0.5, 0, 0.2543], ["Co", "2c", 0.5, 0.5, 0]], "relaxed_in": "r²SCAN", "starting_structure": "a calculated one from the Alexandria database"}, "ground_state": {"method": "r²SCAN", "program": "dft", "energy_above_hull_meV_per_atom": 2, "magnetic_order": "ferromagnetic"}, "notes_on_the_results": {"notes": ["With 2% less and more volume (steps of 0.02 in ln V), and the shape and atoms relaxed, in the same magnetic order, the pressure changes by +3.98 and −3.61 GPa, which is a bulk modulus of 190 GPa. Each 1% of volume changes a by 0.32%, b by 0.29% and c by 0.39%.", "The integral of the spin density's size, which is 2.78 μB per atom, changes by −0.94% when squeezed and by +0.94% when stretched, so d ln m/d ln V is 0.47. The net moment changes by −0.069 and +0.070 μB per formula unit."]}, "run_times": {"this_property": ["r²SCAN relaxation in a fixed cell, 8 runs (4 atoms, 4,608 k-points, spin-polarised): from 18 s (1 step) to 27 s (3 steps) on 16 vCPUs (AMD EPYC), summing to 2.9 min."]}}